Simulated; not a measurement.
{"formula": "InBr", "space_group": "Cmcm", "property": "band gap under pressure", "method": {"name": "r²SCAN+rVV10, from cells of slightly less and more volume with the shape and atoms relaxed, at 0 K", "program": "our DFT code", "known_error": "In our tests of r²SCAN on nine mostly stiff crystals without moments, the gap's dE/d ln V was on average 1.0 eV from the measured one and its dE/dP 7 meV per GPa, though a soft crystal's error per GPa can be many times that."}, "caution": "The crystal's structure or ground state is in some doubt; see the notes after the results.", "values": {"gap_slope_with_pressure_meV_per_GPa": -250, "gap_slope_with_log_volume_eV": 5.31, "least_direct_gap_slope_with_log_volume_eV": 3.82, "hydrostatic_bulk_modulus_GPa": 21.2}, "structure": {"cell": {"a": 4.514, "b": 12.203, "c": 4.518}, "sites": [["In", "4c", 0, 0.1041, 0.25], ["Br", "4c", 0, 0.3482, 0.25]], "relaxed_in": "r²SCAN+rVV10", "starting_structure": "a measured one from the Crystallography Open Database"}, "ground_state": {"method": "r²SCAN+rVV10", "program": "our DFT code", "energy_above_hull_meV_per_atom": 0, "band_gap_eV": 0.99, "magnetic_order": "none"}, "notes_on_the_results": {"notes": ["With 2% less and more volume (steps of 0.02 in ln V), and the shape and atoms relaxed, the pressure changes by +0.45 and −0.40 GPa, which is a bulk modulus of 21.2 GPa. Each 1% of volume changes a by 0.29%, b by 0.38% and c by 0.32%.", "The r²SCAN+rVV10 gap changes by −107 meV when squeezed and by +105 meV when stretched, so dE/d ln V is 5.31 eV and dE/dP is −250.2 meV per GPa.", "The least direct gap changes by −73 meV when squeezed and by +80 meV when stretched, so its dE/d ln V is 3.82 eV and its dE/dP is −180.0 meV per GPa.", "The remaining notes are on the crystal's structure and ground state.", "The crystal's strongest bonds, judged by their lengths, formed separate groups or atoms before its relaxation, and now form a three-dimensional network.", "Only estimates put some other structures of this formula higher, so one may still be lower. They rest partly on a stored DFT result in VASP's r²SCAN, shifted by a fit to the scale of our DFT code's r²SCAN+rVV10, and partly on a structure that a learned potential relaxed, and DFT didn't.", "At its size, the gap in r²SCAN+rVV10 is typically 20 to 40% too narrow, by our tests, and can be under half the real one."]}, "run_times": {"this_property": ["Our DFT code, r²SCAN+rVV10 relaxation in a fixed cell, 6 runs (4 atoms, 288 k-points): from 10 s (1 step) to 18 s (4 steps) on 4 vCPUs (Intel Xeon), summing to 80 s.", "Our DFT code, r²SCAN+rVV10 single point with band energies, 3 runs (4 atoms, bands at 51 k-points): from 6 s to 7 s (both of those: 72 k-points) on 4 vCPUs (Intel Xeon), summing to 20 s.", "Together these used 6.7 vCPU-minutes."]}}